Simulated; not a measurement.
{"step": "cyclo[CH2CH2CH2CHCH2CH2CHCH]* → cod* + H*", "abbreviations": {"cod": "1,5-cyclooctadiene, C8H12"}, "face": "Ru(0001)", "about": "Part of a network of reactions for the thermal atomic layer deposition of Ru on itself. The slab was cut from the crystal at rev-vdW-DF2's lattice (a = 2.711, c = 4.276 Å), and is 6.4 Å thick, with its lowest 50% of atoms held. In rev-vdW-DF2's tests of this slab with Cl, CO and an adatom, a finer k-mesh than the energies' moved an energy of adsorption by up to 0.01 eV (0.5%), a wider cell (where the site was the same) by 0.01 eV (0.6%), and more held layers by 0.07 eV (3.3%), where the percentages are of those energies' mean size.", "method": "Plane-wave PAW DFT in our DFT code. rev-vdW-DF2 made the structures and vibrations, from starts that learned potentials proposed, and r²SCAN+rVV10, optB88-vdW and RPBE are single points on those structures. optB88-vdW is close kin to rev-vdW-DF2, so their agreement shows little, and RPBE has no dispersion, so it binds large fragments too weakly. A star marks what is adsorbed. Each fragment is alone in its cell on a clean face, where a film that grows is crowded and rough. Energies are electronic, with no zero-point energy unless they say so. The slab is Ru64, with its lowest 32 atoms held, in a cell of 1.02 nm² by 25 Å, with a dipole correction. Its k-mesh is 2×2 shifted for structures and 3×3 shifted for energies, which are extrapolated from a Gaussian smearing of 0.2 eV. Each energy had a search for lower electronic states. rev-vdW-DF2's also tested for a magnet, and the other methods have spin only where it found one. Wavenumbers are with the slab held still, so by the reduced mass the stretch of a bond to one of its atoms is too low, by up to about half where that atom is much the lighter. Reactants and products are each at their lowest found, and apart, from runs that aren't among those timed here. Atoms count as bonded within 1.22 times the sum of their covalent radii plus 0.1 Å, and hollows of different stacking aren't told apart.", "search": "The learned potential PET-MAD began 18 scans and 40 guesses with the bonds half made, and refined the lowest, which it also tried at 24 other places. Another learned potential climbed from 32 copies of the lowest tops. DFT tried 2 of the lowest paths, and a lower one may exist. Moves between sites and conformers are taken to be faster than the step. One calculator jumped between all these structures, which is the likely cause of any warning on its trajectory's energy.", "known_errors": ["Against 15 barriers of small molecules on Ru, Rh, Ir and NiAl, derived from measurements (three are those of functionals that match molecular beams, one of them RPBE), the mean absolute error was 0.41 eV (46% of the mean size) in rev-vdW-DF2, 0.50 (55%) in r²SCAN+rVV10, 0.35 (39%) in optB88-vdW and 0.16 (18%) in RPBE. On average rev-vdW-DF2 put the 7 from the gas 0.56 eV (77%) too low, the 5 splittings on the surface 0.29 eV (31%) too low and the 3 recombinations 0.28 eV (22%) too high. In rev-vdW-DF2, 29 differences between them of over 0.2 eV (0.87 on average) were 58% off, and 86% had the right sign. So rev-vdW-DF2 missed our pass mark (0.2 eV and 25%, with differences under 50% off and 85% right in sign). RPBE met it. Trends between faces are barely tested. No measured case had a halogen, a precursor or a large ligand, or was on Mo or a silicide.", "A random 162 steps were searched again on PET-MAD alone, about three times as hard and from another seed. In rev-vdW-DF2 its top was over 0.1 eV lower (about 14% of a typical barrier) in 24, and that much higher in 11. Only 10 of the lower ones were converged saddles that lead to the products, and those were at most 0.5 eV lower.", "As a test of the program alone, VASP made r²SCAN+rVV10 single points on the same structures for 1099 steps of smaller fragments without spin. Its barriers differed from our DFT code's by a mean 0.004 eV (0.6% of their mean size), and by at most 0.03."], "outcome": "The top is a saddle that was converged on DFT's forces, with a negative curvature along its mode. DFT relaxations from its two sides gave the structures before and after it. Those could stop at 0.05 eV/Å, so either may be a shelf and no true minimum.", "top_above_the_reactants_eV": {"rev-vdW-DF2": 0.5, "r²SCAN+rVV10": 0.53, "optB88-vdW": 0.6, "RPBE": 0.65, "range": "0.15 eV, 26% of their mean size (0.10 eV without RPBE)"}, "reaction_energy_eV": {"rev-vdW-DF2": -0.33, "r²SCAN+rVV10": -0.38, "optB88-vdW": -0.19, "RPBE": -0.17, "range": "0.21 eV, 79% of their mean size (0.19 eV without RPBE)", "signs": "agree"}, "rates": {"about": "By transition-state theory, at kT/h over the highest in free energy of the top and the two sides, with no tunnelling, diffusion or count of equivalent paths. Where two fragments meet, a constant is per site, and is to be multiplied by both coverages. The adsorbate's atoms vibrate harmonically on a rigid slab, with imaginary modes and those under 50 cm⁻¹ raised to that, which understates the entropy of what is loosely bound.", "°C": [200, 300, 400], "forward": {"rev-vdW-DF2_zero_point_change_to_the_top_eV": -0.15, "rev-vdW-DF2_prefactor_over_the_top_at_300_°C_per_s": "6.9e+12", "log10_rate_constant_per_s": {"rev-vdW-DF2": [9.0, 9.7, 10.3], "r²SCAN+rVV10": [8.7, 9.5, 10.1], "optB88-vdW": [7.9, 8.9, 9.5], "RPBE": [7.4, 8.4, 9.2], "range": [1.6, 1.3, 1.1], "range_without_RPBE": [1.1, 0.8, 0.8]}}, "backward": {"rev-vdW-DF2_zero_point_change_to_the_top_eV": 0.01, "rev-vdW-DF2_prefactor_over_the_top_at_300_°C_per_s": "8.9e+12", "log10_rate_constant_per_s": {"rev-vdW-DF2": [4.0, 5.6, 6.7], "r²SCAN+rVV10": [3.1, 4.9, 6.1], "optB88-vdW": [4.3, 5.9, 7.0], "RPBE": [4.1, 5.7, 6.8], "range": [1.2, 1.0, 0.9], "range_without_RPBE": [1.2, 1.0, 0.9]}}}, "in_rev-vdW-DF2": {"apart": {"cyclo[CH2CH2CH2CHCH2CH2CHCH]*": "C to 2 Ru (×3); H to 1 Ru (×3)", "cod*": "C to 2 Ru (×4); H to 1 Ru (×4)", "H*": "H to 3 Ru"}, "along_the_path": {"before": {"eV_against_the_top_on_the_structures_mesh": -0.52, "parting_C11–H13_Å": 1.13, "bonded": "C to 2 Ru (×3); H to 1 Ru (×3)"}, "top": {"eV_against_the_top_on_the_structures_mesh": 0.0, "parting_C11–H13_Å": 1.57, "bonded": "C to 2 Ru (×3); H to 1 Ru (×4); C to 1 Ru"}, "after": {"eV_against_the_top_on_the_structures_mesh": -0.6, "parting_C11–H13_Å": 2.61, "bonded": "C to 2 Ru (×3); H to 1 Ru (×3); C to 1 Ru; H to 3 Ru"}}, "at_the_top": {"bonds_to_the_slab_Å": {"C1–Ru(s)": [2.18, 2.45], "H2–Ru(s)": [1.99], "C3–Ru(s)": [2.18, 2.29], "H4–Ru(s)": [1.84], "C11–Ru(s)": [2.33], "H13–Ru(s)": [1.67], "C14–Ru(s)": [2.23, 2.26], "H15–Ru(s)": [1.8]}, "own_bonds_Å": {"C1–H2": 1.15, "C1–C3": 1.45, "C3–H4": 1.19, "C3–C5": 1.52, "C5–C8": 1.53, "C8–C11": 1.53, "C11–C14": 1.51, "C14–H15": 1.2, "C14–C16": 1.55, "C1–C19": 1.52, "C16–C19": 1.53}, "bader_charge_e": -0.59, "bader_charges_e": {"C1": -0.16, "C3": -0.22, "C5": 0.03, "C8": 0.05, "C11": -0.1, "C14": -0.21, "C16": 0.04, "C19": 0.05}, "work_function_eV": {"clean": 5.3, "with_it": 3.94}, "d_band_centre_of_the_bonded_atoms_when_clean_eV": -1.46, "largest_move_of_a_slab_atom_Å": 0.35, "wavenumbers_cm-1": "915i 92 121 133 168 187 242 259 299 327 336 347 401 457 512 584 632 672 743 764 818 832 849 916 940 966 980 1004 1038 1045 1059 1100 1130 1158 1177 1188 1200 1226 1257 1279 1292 1305 1323 1331 1412 1418 1426 1441 1452 1533 1844 1935 2045 2427 2660 2882 2884 2906 2920 2924 2929 2955 2972", "structure_Å": "C1 0.00 0.00 2.07; H2 -0.76 0.85 1.97; C3 -0.64 -1.30 1.91; H4 -1.81 -1.14 1.83; C5 -0.48 -2.54 2.78; H6 -0.90 -3.40 2.21; H7 -1.17 -2.46 3.65; C8 0.90 -2.95 3.30; H9 1.17 -2.33 4.18; H10 0.81 -3.98 3.67; C11 2.07 -2.85 2.32; H12 2.95 -3.37 2.75; H13 1.54 -4.09 1.51; C14 2.37 -1.44 1.91; H15 3.56 -1.48 1.74; C16 2.33 -0.32 2.98; H17 3.01 0.47 2.61; H18 2.78 -0.69 3.92; C19 0.95 0.29 3.22; H20 0.49 -0.09 4.15; H21 1.04 1.38 3.34; Ru(s) 0.85 -1.02 0.34; Ru(s) -0.53 1.26 0.03; Ru(s) -1.89 -1.16 -0.01; Ru(s) 2.14 -3.47 0.08; Ru(s) 3.51 -1.14 -0.02"}}, "run_times": ["a search for a fragment's poses with the learned potential PET-MAD (85 atoms): 403 s on 16 vCPUs (AMD EPYC).", "a search for a step's saddles with the learned potential PET-MAD (85 atoms): 739 s on 16 vCPUs (AMD EPYC).", "rev-vdW-DF2 search for a saddle and its ends in our DFT code, with the learned potential PET-MAD choosing the steps (85 atoms): 1,178 s on 16 vCPUs (Intel Xeon).", "rev-vdW-DF2 relaxation of a slab in our DFT code (64 atoms): 29 s on 16 vCPUs (AMD EPYC).", "rev-vdW-DF2 single point on a slab in our DFT code, with a search for lower electronic states, 3 runs (64 to 85 atoms): 18 to 319 s each on 16 vCPUs (AMD EPYC).", "r²SCAN+rVV10 single point on a slab in our DFT code, with a search for lower electronic states, 2 runs (64 to 85 atoms): 115 to 225 s each on 16 vCPUs (AMD EPYC).", "optB88-vdW single point on a slab in our DFT code, with a search for lower electronic states, 2 runs (64 to 85 atoms): 35 to 104 s each on 16 vCPUs (AMD EPYC, Intel Xeon).", "RPBE single point on a slab in our DFT code, with a search for lower electronic states, 2 runs (64 to 85 atoms): 31 to 104 s each on 16 vCPUs (AMD EPYC, Intel Xeon).", "searches for saddles and their ends with a learned potential, and not DFT (85 atoms): 5 s on one shared H100.", "rev-vdW-DF2 force constants of an adsorbate by finite differences in our DFT code, 4 runs (85 atoms): 453 to 1,686 s each on 16 vCPUs (AMD EPYC, Intel Xeon)."]}